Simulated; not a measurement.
{"material": "amorphous Hf₀.₈Ba₀.₂O₁.₈ on GaN", "family": "amorphous insulators on GaN and silicon carbide", "design": {"channel": "GaN", "host": "Hf", "guest": "Ba", "share": 0.2, "nitrogen": 0}, "what": "band alignment of amorphous Hf₀.₈Ba₀.₂O₁.₈ on GaN(0001)", "method": "The line-up is the mean of 10 stacks in r²SCAN, and the insulator's edges are the median of 6 vibrating cells in dielectric-dependent PBE0. All were quenched with the learned potential PET-MAD. The channel's edges are HSE06's, with spin–orbit coupling. The code is our DFT code, but for the channel's lattice and spin–orbit shift and the permittivity, which are VASP's. The interfaces are abrupt, with no interlayer. A stack has a gap if r²SCAN gives it over 0.3 eV at its one k-point. The others are averaged in, and the barriers are unsound if they are the majority. The optical permittivity is from r²SCAN in VASP.", "check_against_measurements": {"summary": "Barriers for holes were compared with 18 photoemission values from three groups, mostly of simple oxides on GaN. A change of insulator within one group's values was 0.63 eV off, against 1.03 eV for predicting no change, but among the metal oxides alone it was hardly better than predicting no change. Barriers for electrons failed the same check (1.6 eV off, no better than no change), and oxynitrides, the interface's own dipole and the other properties are unchecked.", "properties": {"barrier for holes": {"bar": "missed, with an error in a change of 0.63 eV, where 0.5 was allowed and predicting no change gives 1.03", "least_change_taken_as_resolved": "0.65 eV"}}, "failed": {"barrier for electrons": "an error in a change of 1.63 eV, against a bar of 0.50 and 1.60 for predicting no change"}}, "known_limit": "Against 12 measured cases on GaN and SiC, ten of this method's conduction edges were within about 0.8 eV, as often high as low. MgO's was about 3 eV too low, and that of an oxide of Al and Ti 1.5 eV too high. So a change in the barrier for electrons between insulators was no better than predicting none.", "caveats": ["By our own rule, a cell is partly crystallised if its cations' strongest Bragg peak is over half a perfect crystal's. Glassy ones have 0.15 to 0.4 of it, and some lie between.", "The hybrid's gaps of these glasses can miss those of real films by about 2 eV either way. Silica's is 9.9 eV against a measured 8.9 (Afanas'ev and Stesmans, 2000), and MgO's barriers on GaN are 2.3 eV for holes and 0.1 for electrons, against a measured 1.2 and 2.8 (Supardan and colleagues, 2019)."], "against_photoemission": "This very pair wasn't compared. In the check's HfO₂ on GaN, the barrier for holes is 0.31 eV above the median of 2 series of measurements (whose values span 1.3 eV). This design may miss by another amount.", "percent_of_stacks_with_a_gap": 100.0, "channel_gap_ev": 3.154, "values": {"electron_barrier_ev": 1.946, "hole_barrier_ev": 1.058, "insulator_gap_ev": 6.157, "density_g_cm3": 7.847, "optical_permittivity": 3.742}, "standard_errors_of_sampling": {"electron_barrier_ev": 0.136, "hole_barrier_ev": 0.11, "insulator_gap_ev": 0.092, "density_g_cm3": 0.06, "optical_permittivity": 0.031}, "partly_crystallised_but_counted_with_the_rest": {"stacks": "0 of 10", "cells_of_the_glass": "0 of 6"}, "definitions": "The barrier for holes is the channel's valence edge less the insulator's, and that for electrons is the insulator's conduction edge less the channel's. By our own rule, the glass's valence edge passes over one filled level for every 20 anions, which in oxides usually puts it 0.2 to 0.7 eV under the highest, and with nitrogen can put it further. Its conduction edge passes over up to as many empty levels that are spread over fewer than ten atoms.", "run_times": ["r²SCAN and HSE06 on the channel's crystal in our DFT code (4 atoms): 11 s on 16 vCPUs (Intel Xeon).", "melt, quench and vibrations of the glass with PET-MAD, 6 runs (98 atoms): 853 to 956 s each on 4 vCPUs (Intel Xeon).", "r²SCAN relaxation of the glass in our DFT code, 6 runs (98 atoms): 169 to 1,075 s each on 16 vCPUs (AMD EPYC, Intel Xeon).", "levels of the glass in our DFT code, once with HSE06 and twice with dielectric-dependent PBE0, 6 runs (98 atoms): 490 to 875 s each on 16 vCPUs (AMD EPYC, Intel Xeon).", "melt and quench of the insulator on the channel with PET-MAD, 10 runs (275 atoms): 776 to 3,564 s each on 16 vCPUs (AMD EPYC, Intel Xeon).", "r²SCAN relaxation of the stack in our DFT code, 10 runs (365 atoms): 426 to 1,045 s each on 16 vCPUs (AMD EPYC, Intel Xeon)."]}